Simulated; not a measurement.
{"formula": "PdAgAuSn2", "space_group": "P4/nmm", "property": "optical response and colour of a metal", "method": {"name": "r²SCAN", "program": "dft", "known_error": "In our tests on 21 metals, its reflectance near 633 nm missed the measured one by 4 percentage points in the median, but by 19 to 28 in copper, TiN and AuAl₂, and in an earlier test by 38 in VN."}, "notes": ["The spectrum is that of independent particles, without local fields or spin–orbit coupling. The free electrons' damping isn't calculated, but taken as 0.1 eV. The transitions between bands are smeared by 0.1 eV, and their lifetimes, which would smooth peaks and dips, are left out.", "A reflectance is a flat surface's at normal incidence, and the colour is that of its mirror reflection in daylight. They and ε are means over polarisations. The film is free-standing and has that mean ε, and the sunlight is AM1.5G. The sphere is far smaller than the wavelength, and a value for a range is a mean over photon energy.", "r²SCAN puts the filled d bands of Ag and Au too high, so any transitions from them begin too low, in a true metal by some tenths of an eV.", "The lowest plasmon is taken as the first energy at which ε₁ rises through zero with an ε₂ under 2, or under 5 if that zero is sharp. The strongest peak of energy loss can lie far higher. Over 8 eV ε₁ often grazes zero, so the plasmon can be many eV wide, and another zero could have counted. Its energy hasn't been tested against measurement."], "structure": {"origin_choice": 2, "cell": {"a": 3.878, "c": 13.419}, "sites": [["Pd", "2c", 0.25, 0.25, 0.4274], ["Ag", "2a", 0.75, 0.25, 0], ["Au", "2c", 0.25, 0.25, 0.8373], ["Sn", "2c", 0.25, 0.25, 0.2184], ["Sn", "2c", 0.25, 0.25, 0.6268]], "relaxed_in": "r²SCAN", "starting_structure": "a calculated one from the Alexandria database"}, "values": {"unscreened_plasma_energy_of_free_electrons_eV": 5.52, "polarisation_of_plasmon_and_onset": "none, as they are those of the mean ε", "lowest_plasmon_eV": 10.53, "interband_onset_eV": null, "reflectance_percent": {"450 nm": 71, "550 nm": 76, "633 nm": 75, "650 nm": 75}, "permittivity_at_633_nm": {"ε1": -22, "ε2": 26}, "interband_ε2": {"0.5 eV": 113, "0.75 eV": 76, "1 eV": 53, "1.25 eV": 42, "1.5 eV": 35, "2 eV": 24, "3 eV": 9.0, "5 eV": 4.9}, "plasmonic_quality_−ε1/ε2_at_633_nm": 0.85, "colour_CIELAB": {"L*": 90, "a*": -1, "b*": 4, "C*": 4}, "sunlight_absorbed_by_an_opaque_piece_percent": 25, "daylight_through_a_10_nm_film_percent": 19, "width_of_hyperbolic_range_eV": 0.0, "absorption_of_a_small_sphere_in_water_um2_per_um3": {"400 to 700 nm": 13, "700 to 1350 nm": 2.9}, "mean_interband_ε2_from_800_to_2500_nm": 59}, "ground_state": {"method": "r²SCAN", "program": "dft", "energy_above_hull_meV_per_atom": 115, "magnetic_order": "none"}, "notes_on_the_results": {"notes": ["With the transitions between bands, the lowest plasmon lies at 10.53 eV, where the mean ε₁ rises through zero and ε₂, with the free electrons' part, is 1.8.", "The mean ε₂ of the transitions between bands is already over 1 at 0.3 eV, the lowest energy that is looked at, so no onset is given. A clear window, in which it stays under 1 just above the plasmon, is looked for only where the plasmon lies under 5 eV.", "At 633 nm, depending on the polarisation, it reflects 78% across c and 70% along c, a contrast of 8 points.", "The absorption of a small sphere of it in water has no strong, clear peak between 0.5 and 5 eV, but rises to 107 μm² per μm³ by 5 eV. The sphere's plasmon needs ε₁ near −3.5 and a small ε₂."]}, "run_times": {"this_property": ["r²SCAN single point with independent-particle optics (10 atoms, 288 k-points, 156 bands, k·p interpolation between the k-points): 3.0 min on 4 vCPUs (Intel Xeon)."]}}